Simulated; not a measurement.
{"formula": "Sc2IBr3", "space_group": "C2/m", "property": "refractive index and optical absorption", "method": {"name": "r²SCAN+rVV10 by independent particles, moved to HSE06's gap, without excitons, local fields, phonons or spin–orbit coupling", "program": "dft", "known_error": "We have no test on magnets, and in our tests on 54 other crystals with direct gaps over 1.2 eV, it missed the refractive index measured below the gap by 3% on average."}, "notes": ["The onsets share the error of HSE06's gap. We have no test on such magnets, and in our tests on 44 magnetic insulators of 3d metals HSE06 missed the measured gap by 0.7 eV on average.", "The remaining notes are on the crystal's structure and ground state.", "Without a U, the gap in r²SCAN+rVV10 of a compound with moments on an open d shell can be several times too narrow.", "r²SCAN+rVV10 can choose the wrong magnetic order, or give one to a crystal that really has none."], "caution": "Some of these results are doubtful; see the notes after them.", "values": {"refractive_index_at_long_wavelengths": 3.05, "electronic_permittivity": 9.32, "refractive_index_at_589_nm": 2.27, "refractive_index_at_589_nm_by_polarisation": {"along b": 2.07, "nearly perpendicular to the bc plane": 2.13, "at 5° from c": 2.82}, "birefringence_at_long_wavelengths": 1.658, "birefringence_at_589_nm": 0.748, "abbe_number": null, "onset_of_direct_absorption_at_1_per_μm_eV": 0.65, "onset_above_band_gap_eV": 0.01, "onset_of_direct_absorption_at_10_per_μm_eV": 0.89, "direct_absorption_at_589_nm_per_μm": 17, "efficiency_of_an_ideal_solar_cell_0.5_μm_thick_by_direct_absorption_percent": 19.8}, "structure": {"cell": {"a": 15.211, "b": 3.806, "c": 13.133, "beta": 115.67}, "sites": [["Sc", "4i", 0.2455, 0, 0.1019], ["Sc", "4i", 0.2503, 0, 0.6024], ["I", "4i", 0.1201, 0, 0.2295], ["Br", "4i", 0.1473, 0, 0.741], ["Br", "4i", 0.3851, 0, 0.5168], ["Br", "4i", 0.3855, 0, 0.0276]], "relaxed_in": "r²SCAN+rVV10", "starting_structure": "a calculated one from the Alexandria database"}, "ground_state": {"method": "r²SCAN+rVV10", "program": "dft", "energy_above_hull_meV_per_atom": 23, "magnetic_order": "antiferromagnetic"}, "notes_on_the_results": {"notes": ["Every transition is moved up by 0.41 eV, which makes the least direct gap 0.65 eV, as in HSE06. That is also its band gap, to within 0.02 eV.", "The transition across r²SCAN+rVV10's least direct gap is forbidden or nearly so: its Kane energy 2|p|²/m is under 0.01 eV. No transition at that point up to 3.0 eV higher has a mean Kane energy of 1 eV.", "Some polarisation reaches 1 per μm at 0.65 eV, and at 0.86 eV all of them do, a spread of 0.21 eV. The first polarisation lies at 57° from a and the last at 31° from c, 90° apart. In between, the strongest absorption falls back to 1.9 per μm, at 0.78 eV.", "Up to 8 eV, the mean ε₂, smoothed by 0.1 eV, has 5 peaks, of which the lowest in energy and the most prominent are 15 at 1.0 eV, 5.2 at 1.7 eV, 5.6 at 2.4 eV and 5.8 at 6.7 eV.", "Light of 589 nm lies above the direct gap, so the index there is the real part of a complex one, which we haven't tested and which can change fast with the wavelength. The mean index doesn't rise from 656 nm to 486, where it is 1.83 and 1.70, so it has no Abbe number.", "Sunlight (AM1.5G) offers 61.1 mA/cm² above the band gap of 0.64 eV, of which a film 500 nm thick on a mirror, with no reflection at its front, absorbs 58.0. With only the radiative loss of a perfect absorber with that gap, a film's efficiency would be 19.8%. That is as uncertain as the absorption near the edge.", "The shift exceeds the gap that it corrects, so the strength of the absorption near the edge is uncertain. Where that absorption is strong, the index is uncertain too, even at long wavelengths. In a magnet one shift for all transitions is crude, and those within an ion's own shell, which colour many such crystals, are missing. Local fields would lower the index and the absorption most for light polarised perpendicular to its layers. In our tests on four layered semiconductors, that index less the one within the layers was 0.2 to 0.6 too high, so a large birefringence may be half the real one, and a small one many times too small or of the wrong sign. If p, d or f levels of I form a band edge, spin–orbit coupling mixes them, which can brighten a weak or forbidden transition, though not one that parity forbids, and can shrink the spread between polarisations.", "The remaining notes are on the crystal's structure and ground state.", "Started from a learned potential's guess instead, DFT relaxes the crystal into another form, with space group C2/m and 28.64 Å³ per atom, which is 13 meV per atom lower, and which the energy above the hull doesn't count."]}, "run_times": {"this_property": ["HSE06 single point with band energies, 3 runs (24 atoms, 18 k-points, spin-polarised): from 2.9 min (bands at 21 k-points) to 3.7 min (bands at 11 k-points) on 32 vCPUs (Intel Xeon), summing to 9.8 min.", "r²SCAN+rVV10 single point with independent-particle optics (24 atoms, 160 k-points, 281 bands, k·p interpolation between the k-points, spin-polarised): 7.8 min on 16 vCPUs (Intel Xeon).", "r²SCAN+rVV10 single point with independent-particle optics (24 atoms, 160 k-points, 1 k-point for the optics, 71 empty bands, spin-polarised): 4.7 min on 16 vCPUs (Intel Xeon).", "Together these used 8.6 vCPU-hours."]}}